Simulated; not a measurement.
{"formula": "LaErO3", "space_group": "Pnma", "property": "lattice thermal conductivity", "of": {"temperature_K": 600}, "method": {"name": "the phonons' Boltzmann equation with three-phonon, four-phonon and isotope scattering, and wave-like tunnelling between branches, on forces from r²SCAN", "program": "Our DFT code, phono3py 4.13 and FourPhonon 1.3, with our own scripts for the force constants", "known_error": "In our tests near 300 K, some in PBEsol, crystals that were too anharmonic for this method or had imaginary modes came out at 0.3 to 4 times the measured value."}, "notes": ["An element's sites are numbered in the order in which the structure lists them.", "Wavevectors q are in the reciprocal axes of the conventional cell.", "Our tests of these vibrations against measurement had no crystal with a partly filled 4f shell in the core.", "The remaining notes are on the crystal's structure and ground state.", "Er is calculated as trivalent, with its 4f electrons held in the core, so their moment and levels are left out. Its PAW file is pslibrary's, regenerated with an added f projector that was set by agreement with VASP.", "The gap in r²SCAN is usually too narrow, but the 4f levels that are left out, above all Pr's and Tb's, can really lie inside a wide gap, and make the real one narrower still."], "caution": "Some of these results are doubtful; see the notes after them.", "values": {"conductivity_W_per_m_K": null}, "structure": {"cell": {"a": 6.045, "b": 8.436, "c": 5.848}, "sites": [["La", "4c", 0.0491, 0.25, 0.4851], ["Er", "4a", 0, 0, 0], ["O", "4c", 0.4458, 0.25, 0.6242], ["O", "8d", 0.195, 0.566, 0.6932]], "relaxed_in": "r²SCAN", "starting_structure": "a measured one from the Crystallography Open Database"}, "ground_state": {"method": "r²SCAN", "program": "our DFT code", "energy_above_hull_meV_per_atom": 4, "magnetic_order_without_4f_moments": "none"}, "notes_on_the_results": {"notes": ["The conductivity isn't settled, since at 600 K the calculated widths of its phonons are on average 12.7% of their frequencies, and we trust this perturbation theory only up to 8%. Without four-phonon scattering, whose calculated rates are unsure once they are so high, the mean width would be 8.0%. The fitted force constants give no imaginary phonon.", "The solution itself came to 1.40 W/(m K), as a mean over directions. That and the figures below may be far off, and count as no values. In our tests, crystals that were too anharmonic mostly came out at 0.4 to 0.9 times their measured conductivities, but CuI at 4 times. The force constants were fitted to the forces in 70 randomly displaced supercells, with Born charges found by perturbation theory in our DFT code with r²SCAN.", "By direction, the solution came to 1.38 W/(m K) along a, 1.43 along b and 1.40 along c.", "The heat capacity is 2.65 MJ/(m³ K). In displacements as large as classical thermal motion's, the cubic forces are 21% of the harmonic ones. The strongest bonds set that figure, which says little of a loosely held atom. Over all the modes, most of which carry little heat, the phonons' widths are on average 12.7% of their frequencies, and would be 8.0% without four-phonon scattering. Four-phonon collisions make 31% of the scattering of those that carry the heat.", "Half of the heat is carried by phonons below 48 cm⁻¹, and nine tenths below 302, in a spectrum that reaches 629. Half is carried by free paths of over 12 nm, in modes that hold 0.30% of the heat capacity. Half is carried by phonons that are faster than 2.7 km/s, and half by those that live longer than 3.4 ps. These medians follow whichever modes still carry the heat, so more scattering can raise them.", "By frequency, in steps of 50 cm⁻¹ from zero, the shares of the heat are 51, 21, 7, 4, 3, 4, 3, 2 and 2%, with 3% above 450. By branch, counted from the lowest at each wavevector, the first 6 carry 20, 19, 27, 1, 1 and 1%, and the other 54 together 31%.", "These are the 8 modes with the largest shares of the heat on this mesh of 315 wavevectors, each with its number of equivalent wavevectors, its frequency, speed and lifetime, and their joint share: branch 3 at q = (1/7, 0, 0), ×2, 45 cm⁻¹, 5.5 km/s, 8.4 ps, 5.9%; branch 1 at q = (0, 0, 1/9), ×2, 19 cm⁻¹, 2.9 km/s, 37 ps, 5.3%; branch 3 at q = (1/7, 1/5, 0), ×4, 62 cm⁻¹, 5.1 km/s, 5.3 ps, 5.2%; branch 3 at q = (0, 1/5, 0), ×2, 40 cm⁻¹, 4.7 km/s, 9.8 ps, 5.0%; branch 1 at q = (0, 1/5, 0), ×2, 24 cm⁻¹, 2.9 km/s, 23 ps, 4.6%; branch 3 at q = (0, 0, 1/9), ×2, 36 cm⁻¹, 5.5 km/s, 7.6 ps, 3.9%; branch 2 at q = (1/7, 1/5, 1/9), ×8, 38 cm⁻¹, 2.7 km/s, 6.3 ps, 3.1%; branch 3 at q = (0, 1/5, 1/9), ×4, 54 cm⁻¹, 5.0 km/s, 3.2 ps, 2.8%. The modes nearest Γ also stand for the longer waves that the mesh misses, so their shares, and those of the lowest frequencies, depend on the mesh. The four-phonon rates are sampled at random, so the lifetime and share of a mode that is scattered mostly that way can be far off.", "It would be 30% higher without four-phonon scattering, the same with one isotope of each element, and the same by relaxation times. Tunnelling between modes gives 45% of it, or 0.63 W/(m K), which is left out of the shares of the heat above. Our own correction for the longest sound waves, which phono3py's mesh samples poorly, gives 11% of the conductivity. In grains of 100 nm, whose walls scatter every phonon, it is 1.26 W/(m K), or 90% as much. That includes 0.63 W/(m K) of tunnelling, which was calculated again with the walls' scattering added to the modes' widths. Of the heat in those grains, tunnelling aside, half is carried below 57 cm⁻¹ and nine tenths below 338, and the lowest three branches carry 58%. Tunnelling isn't calculated again for the mean values without four-phonon scattering and with one isotope of each element, but is held at 0.63 W/(m K).", "By the fitted force constants, the lowest optical mode at Γ is 73 cm⁻¹, with 52% of its kinetic energy on O (50% on O2), 34% on Er and 14% on La; and the lowest mode of the waves that double the cell, at q = (1/2, 0, 1/2), is 27 cm⁻¹, moving the atoms mostly along b, with 56% of its kinetic energy on La, 23% on O (22% on O2) and 21% on Er. Under 40 cm⁻¹ the fit can be off by tens of cm⁻¹, and can hide a weak instability. A mode can be low because its atoms are heavy, so these shares needn't show which atom is held most loosely.", "At 600 K its phonons are strongly damped. Heat then also shifts their frequencies, which is left out, and can change the value by a third or more. The 4f levels of Er, which scatter phonons and hold heat in a real crystal, are left out.", "A separate calculation of its harmonic spectrum, by frozen waves, found no imaginary mode at its own wavevectors.", "The remaining notes are on the crystal's structure and ground state.", "Learned potentials relaxed some other structures of this formula and put them higher, and DFT didn't calculate them, so one may still be lower."]}, "run_times": {"this_property": ["Drawing of randomly displaced supercells: 2 s on 4 vCPUs (AMD EPYC).", "Our DFT code, r²SCAN single point, 58 runs: from 9 s (80 atoms, 3 k-points) to 37 s (100 atoms, 6 k-points) on 16 vCPUs (AMD EPYC), summing to 17 min.", "Our DFT code, r²SCAN single point, 16 runs: from 23 s to 32 s (both of those: 60 atoms, 4 k-points) on 4 vCPUs (AMD EPYC), summing to 7.8 min.", "Our DFT code, r²SCAN DFPT permittivity and Born charges with their ground state (20 atoms, 36 k-points, 144-point k-mesh for the field's response in a reduced basis): 2.1 min on 16 vCPUs (AMD EPYC).", "phono3py and FourPhonon, phonon Boltzmann transport with three-phonon scattering and randomly sampled four-phonon processes, after a fit of force constants to given forces (20 atoms, 315 three-phonon q-points): 6.5 min on 16 vCPUs (Intel Xeon).", "Together these used 7.4 vCPU-hours."]}}